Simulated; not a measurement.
{"formula": "CaSb4Te7", "space_group": "P-3m1", "property": "infrared spectrum", "method": {"name": "r²SCAN+rVV10, from the harmonic vibrations at Γ and the Born charges, with the response to a field in r²SCAN", "program": "dft", "known_error": "In our tests of r²SCAN on 200 measured infrared and Raman lines of 41 crystals, half of the frequencies were within 1.6% and nine in ten within 7%, soft ones worst, but no intensity was compared with a measurement."}, "notes": ["By symmetry, the optical modes are 5A1g + 5Eg, seen in Raman spectra alone; and 6A2u + 6Eu, seen in infrared spectra alone.", "Only a few kinds of bond are examined in naming a mode's motion, so it may also stretch others.", "The lines are at their harmonic, transverse frequencies. Stability away from Γ wasn't calculated. Intensities are areas, averaged over directions and for a mole of the formula as it's written. A relative one has the largest as 100, and is null where symmetry forbids the line. Brackets give the direction of the field that is absorbed. Only the main shares of the kinetic energy are given.", "The remaining notes are on the crystal's structure and ground state.", "Without spin–orbit coupling, a narrow gap in r²SCAN+rVV10 of a compound of Sb, Te, Hg or Tl can be too wide as well as too narrow.", "With spin–orbit coupling a gap in r²SCAN+rVV10 is usually too narrow, so it needn't be nearer the real one than the gap without."], "caution": "Some of these results are doubtful; see the notes after them.", "structure": {"cell": {"a": 4.317, "c": 24.433}, "sites": [["Ca", "1a", 0, 0, 0], ["Sb", "2d", "1/3", "2/3", 0.1604], ["Sb", "2d", "1/3", "2/3", 0.4197], ["Te", "1b", 0, 0, 0.5], ["Te", "2c", 0, 0, 0.2282], ["Te", "2d", "1/3", "2/3", 0.6491], ["Te", "2d", "1/3", "2/3", 0.9218]], "relaxed_in": "r²SCAN+rVV10", "starting_structure": "a calculated one, made by putting other elements into a structure from the Materials Project or the Crystallography Open Database and relaxing it with the learned potential PET-OMat"}, "values": {"infrared_active_lines": 12, "strongest_line_cm-1": 62, "its_intensity_km_per_mol": 3397, "total_intensity_km_per_mol": 8268, "highest_polar_longitudinal_frequency_cm-1": 228, "lines": [{"frequency_cm-1": 16, "symmetry": "Eu (⊥ c)", "relative_intensity": 1, "raman_active": false, "kinetic_energy": "Te 51%, Sb 46%"}, {"frequency_cm-1": 24, "symmetry": "A2u (∥ c)", "relative_intensity": 0, "raman_active": false, "kinetic_energy": "Te 62%, Sb 35%"}, {"frequency_cm-1": 31, "symmetry": "Eg", "relative_intensity": null, "raman_active": true, "kinetic_energy": "Sb 52%, Te 48%"}, {"frequency_cm-1": 46, "symmetry": "Eg", "relative_intensity": null, "raman_active": true, "kinetic_energy": "Sb 58%, Te 42%"}, {"frequency_cm-1": 47, "symmetry": "A1g", "relative_intensity": null, "raman_active": true, "kinetic_energy": "Te 64%, Sb 36%"}, {"frequency_cm-1": 62, "symmetry": "Eu (⊥ c)", "relative_intensity": 100, "raman_active": false, "kinetic_energy": "Te 47%, Sb 47%", "motion": "stretches Sb–Te"}, {"frequency_cm-1": 67, "symmetry": "A1g", "relative_intensity": null, "raman_active": true, "kinetic_energy": "Te 63%, Sb 37%"}, {"frequency_cm-1": 74, "symmetry": "Eu (⊥ c)", "relative_intensity": 70, "raman_active": false, "kinetic_energy": "Te 55%, Sb 43%", "motion": "stretches Sb–Te"}, {"frequency_cm-1": 84, "symmetry": "Eg", "relative_intensity": null, "raman_active": true, "kinetic_energy": "Te 75%, Sb 25%", "motion": "stretches Sb–Te"}, {"frequency_cm-1": 96, "symmetry": "A2u (∥ c)", "relative_intensity": 4, "raman_active": false, "kinetic_energy": "Te 89%"}, {"frequency_cm-1": 103, "symmetry": "Eu (⊥ c)", "relative_intensity": 3, "raman_active": false, "kinetic_energy": "Te 97%"}, {"frequency_cm-1": 107, "symmetry": "Eu (⊥ c)", "relative_intensity": 18, "raman_active": false, "kinetic_energy": "Te 71%, Sb 27%", "motion": "stretches Sb–Te"}, {"frequency_cm-1": 108, "symmetry": "Eg", "relative_intensity": null, "raman_active": true, "kinetic_energy": "Te 74%, Sb 26%", "motion": "stretches Sb–Te"}, {"frequency_cm-1": 113, "symmetry": "Eg", "relative_intensity": null, "raman_active": true, "kinetic_energy": "Te 62%, Sb 38%", "motion": "stretches Sb–Te"}, {"frequency_cm-1": 115, "symmetry": "A2u (∥ c)", "relative_intensity": 1, "raman_active": false, "kinetic_energy": "Te 99%", "motion": "stretches Sb–Te"}, {"frequency_cm-1": 119, "symmetry": "A1g", "relative_intensity": null, "raman_active": true, "kinetic_energy": "Te 100%"}, {"frequency_cm-1": 158, "symmetry": "A2u (∥ c)", "relative_intensity": 10, "raman_active": false, "kinetic_energy": "Sb 58%, Te 40%", "motion": "stretches Sb–Te"}, {"frequency_cm-1": 163, "symmetry": "Eu (⊥ c)", "relative_intensity": 13, "raman_active": false, "kinetic_energy": "Ca 83%, Te 16%", "motion": "stretches Ca–Te"}, {"frequency_cm-1": 171, "symmetry": "A1g", "relative_intensity": null, "raman_active": true, "kinetic_energy": "Sb 63%, Te 37%", "motion": "stretches Sb–Te"}, {"frequency_cm-1": 172, "symmetry": "A2u (∥ c)", "relative_intensity": 3, "raman_active": false, "kinetic_energy": "Sb 62%, Te 38%", "motion": "stretches Sb–Te"}, {"frequency_cm-1": 176, "symmetry": "A1g", "relative_intensity": null, "raman_active": true, "kinetic_energy": "Sb 64%, Te 36%", "motion": "stretches Sb–Te"}, {"frequency_cm-1": 214, "symmetry": "A2u (∥ c)", "relative_intensity": 20, "raman_active": false, "kinetic_energy": "Ca 87%", "motion": "stretches Ca–Te"}]}, "ground_state": {"method": "r²SCAN+rVV10", "program": "dft", "energy_above_hull_meV_per_atom": 21, "magnetic_order": "none"}, "notes_on_the_results": {"notes": ["The Born charges, as means over directions and each element's atoms, are 3.30 for Ca, 6.09 for Sb and −3.95 for Te. A line's dipole needn't follow from the mean Born charges, since their principal values run from 2.31 to 5.28 for Ca, from 2.14 to 8.84 for Sb and from −6.41 to −0.51 for Te.", "The lowest vibration at Γ, at 16 cm⁻¹, is too near zero to tell whether the crystal would distort.", "Spin–orbit coupling closes the gap in r²SCAN+rVV10, so these values, which leave it out, may be far off."]}, "run_times": {"this_property": ["r²SCAN+rVV10 finite-difference Γ-point phonons with their ground state, 2 runs (12 atoms): 9 s (144 k-points) and 16 s (441 k-points) on one H100 GPU.", "r²SCAN DFPT permittivity and Born charges with their ground state (12 atoms, 144 k-points, further k-points of its own for the field's response): 5.8 min on 4 vCPUs (Intel Xeon 6975P-C).", "Together these used 23 vCPU-minutes and 25 s of an H100."]}}